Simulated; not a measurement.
{"formula": "Ag2ScAlO4", "space_group": "P-3m1", "property": "phonon spectrum", "method": {"name": "harmonic phonons by finite displacements in r²SCAN", "program": "The DFT code for the forces and phonopy 4.13 for the interpolation, with our own scripts for the force constants and sums", "known_error": "In our tests of r²SCAN on insulators without moments, the highest optical frequency at Γ, without any longitudinal shift, was typically 1.3% from the measured one (91 crystals) and the entropy at 298 K 1.2% (62), with nine in ten within about 6 and 4%, but one soft polar mode was 30% too low."}, "notes": ["The force constants are from frozen waves at 8 distinct wavevectors, on a superlattice that is at least 12 Å across.", "The LO–TO splitting is from Born charges and ε∞ found by perturbation theory with r²SCAN.", "The optical frequencies at Γ are without the shift of the longitudinal modes.", "The sums over the modes are given whether or not the crystal survives to each temperature, and leave out anharmonicity and thermal expansion.", "An instability between the calculated wavevectors could be missed, as could a weak one to a uniform strain.", "The Debye temperature is that of a Debye spectrum with the same mean frequency, and can lie far from the usual one, which rests on the sound waves.", "The dispersion's lines are in the reciprocal axes of the conventional cell, and run from Γ up to the wave that doubles the primitive cell. A point with * is interpolated, which is least sure for the lowest branches, and can make a real mode imaginary. At ζ = 0 the longitudinal modes have their shift for that direction.", "The remaining notes are on the crystal's structure and ground state.", "r²SCAN puts Cu's and Ag's filled d levels too high, so such a compound's gap is typically 0.8 to 1.5 eV too narrow, and can close."], "values": {"has_imaginary_modes": false, "highest_frequency_cm-1": 753, "optical_frequencies_at_gamma_cm-1": [40, 40, 60, 60, 96, 96, 187, 263, 354, 379, 379, 383, 383, 389, 389, 414, 414, 587, 671, 702, 730], "highest_longitudinal_frequency_at_gamma_cm-1": 753, "frequencies_at_zone_boundary_cm-1": {"A": [21, 21, 21, 21, 76, 76, 88, 88, 110, 114, 298, 339, 380, 380, 381, 381, 390, 390, 414, 414, 683, 685, 730, 752], "L": [76, 79, 104, 111, 126, 162, 176, 223, 285, 288, 305, 397, 411, 417, 420, 448, 450, 491, 509, 514, 558, 593, 606, 639], "M": [77, 78, 105, 112, 122, 162, 177, 223, 285, 288, 305, 397, 412, 416, 429, 439, 450, 490, 512, 512, 557, 592, 609, 638]}, "dispersion_cm-1": {"(ζ, 0, 0)": {"ζ = 0": [0, 0, 0, 40, 40, 60, 60, 96, 97, 187, 263, 354, 379, 380, 383, 383, 389, 414, 414, 577, 587, 671, 702, 730], "ζ = 1/8*": [28, 46, 62, 65, 70, 96, 122, 143, 168, 193, 253, 346, 369, 391, 392, 399, 415, 421, 459, 576, 580, 661, 665, 695], "ζ = 1/4": [64, 68, 69, 88, 90, 162, 168, 185, 232, 275, 303, 335, 353, 400, 402, 413, 425, 431, 518, 552, 574, 592, 643, 682], "ζ = 3/8*": [74, 76, 98, 107, 109, 164, 199, 206, 247, 296, 330, 373, 407, 410, 415, 416, 443, 448, 512, 531, 563, 596, 616, 659], "ζ = 1/2": [77, 78, 105, 112, 122, 162, 177, 223, 285, 288, 305, 397, 412, 416, 429, 439, 450, 490, 512, 512, 557, 592, 609, 638]}, "(ζ, ζ, 0)": {"ζ = 0": [0, 0, 0, 40, 40, 60, 60, 96, 97, 187, 263, 354, 379, 380, 383, 383, 389, 414, 414, 577, 587, 671, 702, 730], "ζ = 1/6*": [70, 74, 78, 92, 94, 165, 206, 210, 231, 296, 324, 330, 366, 395, 414, 415, 424, 432, 530, 555, 561, 583, 629, 675], "ζ = 1/4": [84, 87, 98, 105, 111, 159, 173, 272, 303, 347, 359, 374, 384, 408, 430, 442, 446, 450, 517, 543, 544, 583, 594, 641], "ζ = 1/3*": [90, 99, 99, 100, 117, 155, 155, 268, 374, 374, 386, 393, 393, 416, 416, 432, 455, 455, 516, 543, 543, 551, 612, 612], "ζ = 1/2": [77, 78, 105, 112, 122, 162, 177, 223, 285, 288, 305, 397, 412, 416, 429, 439, 450, 490, 512, 512, 557, 592, 609, 638]}, "(0, 0, ζ)": {"ζ = 0": [0, 0, 0, 40, 40, 60, 60, 96, 96, 187, 263, 355, 379, 379, 383, 383, 389, 389, 414, 414, 671, 702, 724, 753], "ζ = 1/8*": [5, 5, 29, 38, 38, 62, 62, 95, 95, 179, 269, 353, 379, 379, 383, 383, 389, 389, 414, 414, 672, 700, 725, 753], "ζ = 1/4*": [10, 10, 32, 32, 57, 68, 68, 93, 93, 161, 281, 348, 379, 379, 382, 382, 389, 389, 414, 414, 675, 696, 727, 753], "ζ = 3/8*": [16, 16, 27, 27, 73, 73, 85, 90, 90, 138, 293, 342, 380, 380, 382, 382, 390, 390, 414, 414, 679, 690, 730, 752], "ζ = 1/2": [21, 21, 21, 21, 76, 76, 88, 88, 110, 114, 298, 339, 380, 380, 381, 381, 390, 390, 414, 414, 683, 685, 730, 752]}}, "density_of_states": {"bin_width_cm-1": 40, "percent_of_modes": [0, 8, 13, 5, 4, 3, 4, 4, 6, 9, 13, 6, 4, 7, 6, 4, 3, 1, 0]}, "mean_frequency_cm-1": 342, "mean_frequency_by_element_cm-1": {"Ag": 121, "Sc": 310, "Al": 355, "O": 458}, "debye_temperature_of_the_mean_frequency_K": 657, "widest_gap_cm-1": 0, "zero_point_energy_meV_per_atom": 63.7, "vibrational_free_energy_meV_per_atom": {"50 K": 63, "100 K": 61, "200 K": 51, "298 K": 33, "600 K": -58, "1000 K": -235}, "vibrational_entropy_J_per_K_mol_atoms": {"50 K": 2.0, "100 K": 6.0, "200 K": 14.0, "298 K": 20.9, "600 K": 36.1, "1000 K": 48.3}, "isochoric_heat_capacity_J_per_K_mol_atoms": {"50 K": 3.8, "100 K": 8.1, "200 K": 15.3, "298 K": 19.3, "600 K": 23.3, "1000 K": 24.3}, "isochoric_specific_heat_at_298_K_J_per_g_K": 0.44, "mean_on_site_force_constant_N_per_m": {"Ag": 137, "Sc": 313, "Al": 223, "O": 215}, "rms_displacement_along_one_axis_at_298_K_Å": {"Ag": 0.093, "Sc": 0.073, "Al": 0.07, "O": 0.075}, "rms_displacement_along_one_axis_at_0_K_Å": {"Ag": 0.04, "Sc": 0.041, "Al": 0.046, "O": 0.052}, "rms_displacement_by_axis_at_298_K_Å": {"Ag": {"c": 0.067, "perpendicular to c": 0.103}, "Sc": {"c": 0.094, "perpendicular to c": 0.06}, "Al": {"c": 0.071, "perpendicular to c": 0.07}, "O": {"c": 0.071, "perpendicular to c": 0.077}}}, "structure": {"cell": {"a": 3.038, "c": 12.392}, "sites": [["Ag", "2d", "1/3", "2/3", 0.2564], ["Sc", "1a", 0, 0, 0], ["Al", "1b", 0, 0, 0.5], ["O", "2d", "1/3", "2/3", 0.0883], ["O", "2d", "1/3", "2/3", 0.4262]], "relaxed_in": "r²SCAN", "starting_structure": "a calculated one from the Open Quantum Materials Database"}, "ground_state": {"method": "r²SCAN", "program": "dft", "energy_above_hull_meV_per_atom": 67, "magnetic_order": "none"}, "notes_on_the_results": {"notes": ["The zone's boundary is listed only where a wave doubles the cell. The softest mode there has 58% of its kinetic energy on Ag, 23% on O and 19% on Al, and moves the atoms mostly perpendicular to c.", "The spectrum has no gap wider than 6 cm⁻¹."]}, "run_times": {"this_property": ["r²SCAN single point, 11 runs (8 atoms, 288 k-points): 6 to 20 s each on 4 vCPUs (AMD EPYC), summing to 2.7 min.", "r²SCAN single point, 51 runs: from 9 s (16 atoms, 144 k-points) to 44 s (32 atoms, 72 k-points) on 16 vCPUs, summing to 21 min.", "r²SCAN DFPT permittivity and Born charges with their ground state (8 atoms, 225 k-points, further k-points of its own for the field's response): 10 s on 16 vCPUs (AMD EPYC).", "phonopy, phonon spectrum and thermal properties from given force constants (8 atoms): 2 s on 4 vCPUs (Intel Xeon).", "phonopy, phonon density of states from given force constants (8 atoms): 2 s on 4 vCPUs (Intel Xeon).", "phonopy, phonon dispersion from given force constants (8 atoms): 2 s on 4 vCPUs (Intel Xeon).", "Together these used 5.9 vCPU-hours."]}}